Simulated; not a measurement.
{"material": "Cd₀.₅Mg₀.₅S₀.₆₈₇₅Te₀.₃₁₂₅/InP on InP(110)", "family": "junctions between semiconductors of different families", "design": {"substrate": "InP", "face": "110", "first": "Cd0.5Mg0.5S0.6875Te0.3125", "second": "InP"}, "junction": "Cd₀.₅Mg₀.₅S₀.₆₈₇₅Te₀.₃₁₂₅/InP on InP(110)", "substrate": "InP", "face": "110", "method": "VASP. Each layer is strained to the substrate's lattice and relaxed in r²SCAN+rVV10. Its band edges are HSE06's, plus the shift that spin–orbit coupling gives the valence edge in r²SCAN. A superlattice of the two, relaxed in r²SCAN, lines them up. An alloy's conduction edge is the centre of its lowest unfolded valley. Its valence edge comes from the centre of its cell's three top levels, split again by the standard three-band formula, with its parents' calculated splitting under this strain and the cell's own strength of spin–orbit coupling.", "check_against_measurements": {"summary": "Against 14 measured junctions between families, the barrier for holes missed by 0.38 eV on average and by up to 0.75. Ten have germanium or its tin alloy as one side, six of them from one laboratory, and all ten steps came out too large in size. Only two join a III–V to a II–VI, and both came out about 0.2 eV too small. The other two, with silicon and copper chloride, came out 0.6 eV too small, and silicon-rich layers were left out of these rules after that was seen. Ten were measured on (001), where the offset depends on the interface's make-up, and all were calculated on (110). Barriers for electrons missed by 0.34 on average, their changes were no better than predicting none, and the gaps weren't scored.", "properties": {"barrier for holes": {"bar": "missed, with values 0.38 eV off on average against a bar of 0.34, though its error in a change is 0.17 where predicting no change has 0.49", "least_change_taken_as_resolved": "0.65 eV"}}, "failed": {"barrier for electrons": "an error in a change of 0.34 eV, against a bar of 0.17 and 0.33 for predicting no change"}}, "limits": "The atoms are at rest and the interfaces abrupt. Each layer is taken as coherent and uniform, whether or not it could be grown so. This method's gaps are mostly too small, by up to about 0.3 eV in cubic III–V compounds, 0.5 in cubic II–VI ones and 0.9 in ZnO, so it can close a narrow gap that is really open. Real interfaces between families mix and dope each other, which is left out. Against the centre of the top levels in cells of 256 atoms, in r²SCAN without spin–orbit coupling, an alloy's valence edge was mostly within 0.04 eV, but up to 0.12 too low in alloys of very unlike anions, whose highest, partly localised level lay up to 0.18 above it. The small cell also mixes the valleys, so the conduction edge can lie 0.3 eV above the cell's lowest level, and is then uncertain by about 0.1.", "definition": "A barrier is the step in energy that a carrier meets in passing from the first layer into the second, as the mean of the superlattice's two interfaces. For electrons it is the second layer's conduction edge less the first's, and for holes the first layer's valence edge less the second's.", "barriers_eV": {"HSE06": {"electrons": -0.28, "holes": -0.383}, "HSE06 with spin–orbit coupling": {"electrons": -0.28, "holes": -0.289}}, "alignment_as_calculated": "of type I, with both carriers in the second layer, though its smaller barrier is near enough to zero for the method's error to change the type", "first_layer": {"material": "Cd0.5Mg0.5S0.6875Te0.3125", "cell": "one special quasirandom structure of 32 atoms", "unstrained_a_by_Vegards_law_A": 5.985, "mean_strain_in_plane_percent": -1.67, "strain_along_growth_axis_percent": 1.54, "mean_tensile_stress_in_plane_GPa": -1.1, "mean_bond_lengths_A": {"Cd–S": 2.557, "Cd–Te": 2.772, "Mg–S": 2.456, "Mg–Te": 2.735}, "band_gap_eV": {"HSE06": 2.074, "HSE06 with spin–orbit coupling": 1.953}, "HSE06_valleys_above_conduction_edge_eV": {"Γ": [0.0], "X": [1.4, 1.39, 1.27], "L": [1.66, 1.75, 1.37, 1.37], "Δ": [1.54, 1.53, 1.41]}, "splitting_of_top_two_valence_bands_from_its_parents_under_this_strain_eV": 0.1, "small_cells_own_highest_level_above_the_valence_edge_eV": 0.236, "structure_before_relaxing": {"cell_A": [[8.323, 0.0, 0.0], [0.0, 11.77, 0.0], [0.0, 0.0, 8.55]], "symbols": ["Cd", "S", "Mg", "S", "Cd", "S", "Cd", "S", "Cd", "Te", "Cd", "S", "Mg", "Te", "Cd", "S", "Cd", "S", "Mg", "S", "Mg", "S", "Mg", "Te", "Mg", "S", "Mg", "Te", "Mg", "Te", "Cd", "S"], "positions_A": [[0.0, 0.0, 1.069], [0.0, 1.471, 3.206], [2.081, 2.942, 3.206], [2.081, 4.414, 1.069], [0.0, 0.0, 5.344], [0.0, 1.471, 7.481], [2.081, 2.942, 7.481], [2.081, 4.414, 5.344], [0.0, 5.885, 1.069], [0.0, 7.356, 3.206], [2.081, 8.828, 3.206], [2.081, 10.299, 1.069], [0.0, 5.885, 5.344], [0.0, 7.356, 7.481], [2.081, 8.828, 7.481], [2.081, 10.299, 5.344], [4.161, 0.0, 1.069], [4.161, 1.471, 3.206], [6.242, 2.942, 3.206], [6.242, 4.414, 1.069], [4.161, 0.0, 5.344], [4.161, 1.471, 7.481], [6.242, 2.942, 7.481], [6.242, 4.414, 5.344], [4.161, 5.885, 1.069], [4.161, 7.356, 3.206], [6.242, 8.828, 3.206], [6.242, 10.299, 1.069], [4.161, 5.885, 5.344], [4.161, 7.356, 7.481], [6.242, 8.828, 7.481], [6.242, 10.299, 5.344]]}, "structure_after_relaxing": {"cell_A": [[8.323, 0.0, 0.0], [0.0, 11.77, 0.0], [0.0, 0.0, 8.595]], "symbols": ["Cd", "S", "Mg", "S", "Cd", "S", "Cd", "S", "Cd", "Te", "Cd", "S", "Mg", "Te", "Cd", "S", "Cd", "S", "Mg", "S", "Mg", "S", "Mg", "Te", "Mg", "S", "Mg", "Te", "Mg", "Te", "Cd", "S"], "positions_A": [[0.14, 0.203, 1.095], [0.052, 1.564, 3.238], [2.092, 2.893, 3.219], [2.155, 4.246, 1.158], [-0.001, 0.104, 5.352], [0.025, 1.531, 7.512], [2.141, 2.994, 7.5], [2.147, 4.256, 5.263], [-0.034, 5.607, 1.095], [-0.012, 7.359, 3.26], [2.21, 9.016, 3.233], [2.124, 10.436, 1.119], [0.187, 5.631, 5.334], [0.059, 7.296, 7.477], [2.127, 9.156, 7.531], [2.162, 10.496, 5.348], [4.06, 0.264, 1.091], [4.112, 1.52, 3.299], [6.235, 2.731, 3.087], [6.147, 4.178, 1.112], [4.159, 0.15, 5.361], [4.18, 1.467, 7.456], [6.234, 2.778, 7.683], [6.192, 4.243, 5.362], [4.164, 5.688, 1.263], [4.136, 7.286, 3.191], [6.012, 8.829, 3.444], [6.235, 10.343, 1.148], [3.981, 5.853, 5.157], [4.1, 7.203, 7.536], [6.198, 8.986, 7.322], [6.154, 10.473, 5.267]]}}, "second_layer": {"material": "InP", "cell": "four atoms", "unstrained_a_by_Vegards_law_A": 5.885, "mean_strain_in_plane_percent": 0.0, "strain_along_growth_axis_percent": -0.0, "mean_tensile_stress_in_plane_GPa": -0.0, "mean_bond_lengths_A": {"In–P": 2.548}, "band_gap_eV": {"HSE06": 1.411, "HSE06 with spin–orbit coupling": 1.384}, "HSE06_valleys_above_conduction_edge_eV": {"Γ": [0.0], "L": [0.81, 0.81, 0.81, 0.81], "X": [0.97, 0.97, 0.97], "Δ": [1.04, 1.04, 1.04]}, "r2SCAN_splitting_of_top_two_valence_bands_eV": 0.0, "structure_before_relaxing": {"cell_A": [[4.161, 0.0, 0.0], [0.0, 5.885, 0.0], [0.0, 0.0, 4.161]], "symbols": ["In", "P", "In", "P"], "positions_A": [[0.0, 0.0, 1.04], [0.0, 1.471, 3.121], [2.081, 2.942, 3.121], [2.081, 4.414, 1.04]]}, "structure_after_relaxing": {"cell_A": [[4.161, 0.0, 0.0], [0.0, 5.885, 0.0], [0.0, 0.0, 4.161]], "symbols": ["In", "P", "In", "P"], "positions_A": [[0.0, 0.0, 1.04], [0.0, 1.471, 3.121], [2.081, 2.942, 3.121], [2.081, 4.414, 1.04]]}}, "superlattice_before_relaxing": {"cell_A": [[8.323, 0.0, 0.0], [0.0, 11.77, 0.0], [0.0, 0.0, 33.834]], "symbols": ["Cd", "S", "Mg", "S", "Cd", "S", "Cd", "S", "Cd", "Te", "Cd", "S", "Mg", "Te", "Cd", "S", "Cd", "S", "Mg", "S", "Mg", "S", "Mg", "Te", "Mg", "S", "Mg", "Te", "Mg", "Te", "Cd", "S", "Cd", "S", "Mg", "S", "Cd", "S", "Cd", "S", "Cd", "Te", "Cd", "S", "Mg", "Te", "Cd", "S", "Cd", "S", "Mg", "S", "Mg", "S", "Mg", "Te", "Mg", "S", "Mg", "Te", "Mg", "Te", "Cd", "S", "In", "P", "In", "P", "In", "P", "In", "P", "In", "P", "In", "P", "In", "P", "In", "P", "In", "P", "In", "P", "In", "P", "In", "P", "In", "P", "In", "P", "In", "P", "In", "P", "In", "P", "In", "P", "In", "P", "In", "P", "In", "P", "In", "P", "In", "P", "In", "P", "In", "P", "In", "P", "In", "P", "In", "P", "In", "P", "In", "P", "In", "P", "In", "P"], "positions_A": [[0.14, 0.203, 1.095], [0.052, 1.564, 3.238], [2.092, 2.893, 3.219], [2.155, 4.246, 1.158], [8.322, 0.104, 5.352], [0.025, 1.531, 7.512], [2.141, 2.994, 7.5], [2.147, 4.256, 5.263], [8.289, 5.607, 1.095], [8.311, 7.359, 3.26], [2.21, 9.016, 3.233], [2.124, 10.436, 1.119], [0.187, 5.631, 5.334], [0.059, 7.296, 7.477], [2.127, 9.156, 7.531], [2.162, 10.496, 5.348], [4.06, 0.264, 1.091], [4.112, 1.52, 3.299], [6.235, 2.731, 3.087], [6.147, 4.178, 1.112], [4.159, 0.15, 5.361], [4.18, 1.467, 7.456], [6.234, 2.778, 7.683], [6.192, 4.243, 5.362], [4.164, 5.688, 1.263], [4.136, 7.286, 3.191], [6.012, 8.829, 3.444], [6.235, 10.343, 1.148], [3.981, 5.853, 5.157], [4.1, 7.203, 7.536], [6.198, 8.986, 7.322], [6.154, 10.473, 5.267], [0.14, 0.203, 9.689], [0.052, 1.564, 11.833], [2.092, 2.893, 11.814], [2.155, 4.246, 9.753], [8.322, 0.104, 13.947], [0.025, 1.531, 16.107], [2.141, 2.994, 16.095], [2.147, 4.256, 13.857], [8.289, 5.607, 9.689], [8.311, 7.359, 11.854], [2.21, 9.016, 11.827], [2.124, 10.436, 9.713], [0.187, 5.631, 13.929], [0.059, 7.296, 16.071], [2.127, 9.156, 16.126], [2.162, 10.496, 13.943], [4.06, 0.264, 9.685], [4.112, 1.52, 11.893], [6.235, 2.731, 11.681], [6.147, 4.178, 9.707], [4.159, 0.15, 13.956], [4.18, 1.467, 16.051], [6.234, 2.778, 16.278], [6.192, 4.243, 13.957], [4.164, 5.688, 9.858], [4.136, 7.286, 11.785], [6.012, 8.829, 12.038], [6.235, 10.343, 9.743], [3.981, 5.853, 13.751], [4.1, 7.203, 16.13], [6.198, 8.986, 15.917], [6.154, 10.473, 13.862], [0.0, 0.0, 18.229], [0.0, 1.471, 20.31], [2.081, 2.942, 20.31], [2.081, 4.414, 18.229], [0.0, 0.0, 22.391], [0.0, 1.471, 24.471], [2.081, 2.942, 24.471], [2.081, 4.414, 22.391], [0.0, 0.0, 26.552], [0.0, 1.471, 28.633], [2.081, 2.942, 28.633], [2.081, 4.414, 26.552], [0.0, 0.0, 30.713], [0.0, 1.471, 32.794], [2.081, 2.942, 32.794], [2.081, 4.414, 30.713], [0.0, 5.885, 18.229], [0.0, 7.356, 20.31], [2.081, 8.828, 20.31], [2.081, 10.299, 18.229], [0.0, 5.885, 22.391], [0.0, 7.356, 24.471], [2.081, 8.828, 24.471], [2.081, 10.299, 22.391], [0.0, 5.885, 26.552], [0.0, 7.356, 28.633], [2.081, 8.828, 28.633], [2.081, 10.299, 26.552], [0.0, 5.885, 30.713], [0.0, 7.356, 32.794], [2.081, 8.828, 32.794], [2.081, 10.299, 30.713], [4.161, 0.0, 18.229], [4.161, 1.471, 20.31], [6.242, 2.942, 20.31], [6.242, 4.414, 18.229], [4.161, 0.0, 22.391], [4.161, 1.471, 24.471], [6.242, 2.942, 24.471], [6.242, 4.414, 22.391], [4.161, 0.0, 26.552], [4.161, 1.471, 28.633], [6.242, 2.942, 28.633], [6.242, 4.414, 26.552], [4.161, 0.0, 30.713], [4.161, 1.471, 32.794], [6.242, 2.942, 32.794], [6.242, 4.414, 30.713], [4.161, 5.885, 18.229], [4.161, 7.356, 20.31], [6.242, 8.828, 20.31], [6.242, 10.299, 18.229], [4.161, 5.885, 22.391], [4.161, 7.356, 24.471], [6.242, 8.828, 24.471], [6.242, 10.299, 22.391], [4.161, 5.885, 26.552], [4.161, 7.356, 28.633], [6.242, 8.828, 28.633], [6.242, 10.299, 26.552], [4.161, 5.885, 30.713], [4.161, 7.356, 32.794], [6.242, 8.828, 32.794], [6.242, 10.299, 30.713]]}, "superlattice_after_relaxing": {"cell_A": [[8.323, 0.0, 0.0], [0.0, 11.77, 0.0], [0.0, 0.0, 33.834]], "symbols": ["Cd", "S", "Mg", "S", "Cd", "S", "Cd", "S", "Cd", "Te", "Cd", "S", "Mg", "Te", "Cd", "S", "Cd", "S", "Mg", "S", "Mg", "S", "Mg", "Te", "Mg", "S", "Mg", "Te", "Mg", "Te", "Cd", "S", "Cd", "S", "Mg", "S", "Cd", "S", "Cd", "S", "Cd", "Te", "Cd", "S", "Mg", "Te", "Cd", "S", "Cd", "S", "Mg", "S", "Mg", "S", "Mg", "Te", "Mg", "S", "Mg", "Te", "Mg", "Te", "Cd", "S", "In", "P", "In", "P", "In", "P", "In", "P", "In", "P", "In", "P", "In", "P", "In", "P", "In", "P", "In", "P", "In", "P", "In", "P", "In", "P", "In", "P", "In", "P", "In", "P", "In", "P", "In", "P", "In", "P", "In", "P", "In", "P", "In", "P", "In", "P", "In", "P", "In", "P", "In", "P", "In", "P", "In", "P", "In", "P", "In", "P", "In", "P", "In", "P"], "positions_A": [[0.153, 0.108, 1.051], [0.054, 1.51, 3.186], [2.099, 2.853, 3.162], [2.162, 4.315, 1.137], [8.316, 0.086, 5.321], [0.004, 1.484, 7.498], [2.135, 2.925, 7.491], [2.143, 4.167, 5.234], [8.32, 5.757, 0.931], [8.315, 7.284, 3.272], [2.205, 8.941, 3.268], [2.116, 10.246, 1.067], [0.186, 5.537, 5.326], [0.059, 7.22, 7.455], [2.131, 9.082, 7.475], [2.163, 10.475, 5.326], [4.039, 0.16, 1.038], [4.11, 1.454, 3.245], [6.228, 2.683, 2.986], [6.167, 4.296, 1.101], [4.162, 0.125, 5.333], [4.179, 1.406, 7.445], [6.216, 2.735, 7.648], [6.191, 4.149, 5.298], [4.169, 5.808, 1.158], [4.14, 7.232, 3.209], [6.022, 8.739, 3.53], [6.233, 10.232, 1.226], [3.979, 5.75, 5.132], [4.105, 7.131, 7.491], [6.201, 8.922, 7.324], [6.151, 10.437, 5.284], [0.128, 0.13, 9.657], [0.046, 1.528, 11.782], [2.096, 2.844, 11.788], [2.169, 4.198, 9.736], [8.31, 0.037, 13.866], [-0.01, 1.382, 16.106], [2.116, 2.911, 16.155], [2.137, 4.147, 13.868], [8.298, 5.554, 9.687], [8.312, 7.256, 11.896], [2.204, 8.919, 11.759], [2.115, 10.359, 9.661], [0.184, 5.529, 13.98], [0.013, 7.334, 16.03], [2.1, 9.194, 16.052], [2.163, 10.46, 13.83], [4.067, 0.173, 9.664], [4.11, 1.468, 11.859], [6.222, 2.677, 11.625], [6.147, 4.131, 9.668], [4.158, 0.102, 13.916], [4.181, 1.335, 16.095], [6.228, 2.697, 16.259], [6.187, 4.139, 13.932], [4.178, 5.638, 9.824], [4.144, 7.196, 11.765], [6.016, 8.739, 12.072], [6.238, 10.246, 9.766], [3.972, 5.73, 13.705], [4.137, 7.294, 15.954], [6.213, 9.155, 16.067], [6.141, 10.425, 13.849], [0.006, 0.071, 18.317], [-0.005, 1.563, 20.364], [2.081, 3.011, 20.345], [2.079, 4.382, 18.217], [0.004, 0.041, 22.412], [0.004, 1.534, 24.484], [2.084, 3.012, 24.485], [2.083, 4.499, 22.414], [0.002, 0.074, 26.576], [-0.001, 1.516, 28.676], [2.083, 2.984, 28.657], [2.083, 4.467, 26.58], [0.006, 0.069, 30.787], [0.022, 1.576, 32.841], [2.095, 3.015, 32.742], [2.083, 4.507, 30.701], [-0.022, 5.796, 18.371], [-0.003, 7.412, 20.327], [2.081, 8.883, 20.271], [2.079, 10.42, 18.238], [0.003, 5.97, 22.43], [0.004, 7.43, 24.505], [2.084, 8.899, 24.499], [2.083, 10.332, 22.39], [0.002, 5.942, 26.57], [-0.001, 7.444, 28.621], [2.084, 8.908, 28.667], [2.083, 10.375, 26.58], [0.009, 5.97, 30.686], [0.019, 7.342, 32.801], [2.11, 8.78, 32.798], [2.082, 10.349, 30.784], [4.157, 0.059, 18.33], [4.168, 1.565, 20.363], [6.243, 3.037, 20.369], [6.246, 4.325, 18.2], [4.16, 0.042, 22.408], [4.161, 1.534, 24.478], [6.242, 3.006, 24.499], [6.242, 4.506, 22.441], [4.162, 0.075, 26.566], [4.167, 1.518, 28.661], [6.243, 2.998, 28.672], [6.243, 4.469, 26.588], [4.16, 0.055, 30.755], [4.145, 1.561, 32.798], [6.234, 2.97, 32.747], [6.244, 4.507, 30.728], [4.184, 5.785, 18.339], [4.168, 7.41, 20.299], [6.245, 8.896, 20.275], [6.245, 10.42, 18.231], [4.161, 5.976, 22.419], [4.161, 7.424, 24.51], [6.242, 8.892, 24.486], [6.242, 10.34, 22.389], [4.162, 5.947, 26.592], [4.166, 7.437, 28.664], [6.243, 8.918, 28.64], [6.243, 10.378, 26.556], [4.157, 5.975, 30.754], [4.149, 7.282, 32.925], [6.218, 8.713, 32.705], [6.246, 10.352, 30.753]]}, "run_times": ["r²SCAN+rVV10 relaxation of a strained layer in VASP, 2 runs (4 to 32 atoms): 53 to 3,743 s each on 16 vCPUs (AMD EPYC, Intel Xeon).", "r²SCAN and HSE06 levels of a strained layer in VASP, 2 runs (4 to 32 atoms): 90 to 1,687 s each on 16 vCPUs (AMD EPYC, Intel Xeon).", "r²SCAN levels of a strained layer, without and with spin–orbit coupling, in VASP, 2 runs (4 to 32 atoms): 52 to 963 s each on 16 vCPUs (AMD EPYC, Intel Xeon).", "r²SCAN relaxation of the superlattice in VASP (128 atoms): 4,575 s on 60 vCPUs (AMD EPYC)."]}